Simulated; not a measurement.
{"formula": "CaRhPd", "space_group": "Imma", "property": "orbital make-up of the electronic states", "method": {"name": "r²SCAN, with Löwdin's projections of the states", "program": "our DFT code", "known_error": "In our tests on 61 crystals, our DFT code and VASP agreed within 0.05 eV on a centre and 1 point on a share nine times in ten, but another choice of orbitals often changes a share by 10 to 60% of itself, and typically moves a centre by 0.1 eV, or by 0.3 for an early metal's d and 0.7 for a metal's p."}, "notes": ["Our DFT code projects the states on free atoms' orbitals, made orthogonal by Löwdin's method, and our own script averages over energy, so counts and shares are approximate.", "A shell's centre is the mean energy of the middle 80% of its filled states, over all its element's atoms, and its marks are the means around their 10% and 90% points. Its count includes its share of the bonds, so a formally empty shell has one too.", "Energies are from the Fermi level, and states are counted down to −12 eV. A shell may have gaps between its marks, so its centre is a mean and needn't be a level. Weight in a distant band can pull a mark far out, and the centre too.", "Densities of states are of both spins, and are converged to about 5%, except beside narrow peaks and in dips. Those at the Fermi level are averaged over about 0.1 eV, so beside a steep edge they take in its tail.", "The rest of the states lies in shells that aren't named, such as most elements' outer s, or in no orbital, as between the atoms. Most metals' empty p shells aren't projected on, so their neighbours' counts and shares take in part of that weight.", "The empty d shell of Ca is projected on for the shares, and not for the counts.", "The d shell of Ca is wide enough to take in part of the neighbours' states, so its weight at the Fermi level can be too high."], "caution": "The crystal's structure or ground state is in some doubt; see the notes after the results.", "values": {"filled_shells": {"Rh 4d": {"electrons_per_atom": 8.5, "centre_eV": -2.08, "lower_mark_eV": -4.1, "upper_mark_eV": -0.6}, "Pd 4d": {"electrons_per_atom": 9.4, "centre_eV": -3.08, "lower_mark_eV": -4.4, "upper_mark_eV": -1.3}}, "states_at_the_fermi_level_per_eV_per_atom": 0.58, "mean_states_per_eV_per_atom_in_ranges_from_the_fermi_level": {"−1.5 to 0 eV": 1.11, "−0.3 to 0 eV": 0.58, "0 to 0.3 eV": 0.55, "0 to 1.5 eV": 0.46}, "shares_at_the_fermi_level_percent": {"Rh 4d": 60, "Pd 4d": 23, "Ca 3d": 6, "the rest": 10}, "states_at_the_fermi_level_per_eV_per_atom_of_its_element": {"Ca 3d": 0.11, "Rh 4d": 1.06, "Pd 4d": 0.41}}, "structure": {"cell": {"a": 5.263, "b": 5.388, "c": 7.667}, "sites": [["Ca", "4e", 0, 0.25, 0.6218], ["Rh", "4c", 0.25, 0.25, 0.25], ["Pd", "4a", 0, 0, 0]], "relaxed_in": "r²SCAN", "starting_structure": "a calculated one from the Alexandria database"}, "ground_state": {"method": "r²SCAN", "program": "our DFT code", "energy_above_hull_meV_per_atom": 20, "magnetic_order": "ferromagnetic", "kind_of_order_is_decided_in_this_method": false}, "notes_on_the_results": {"notes": ["Within 1.5 eV of the Fermi level the density of states, per eV and atom and averaged over about 0.1 eV, is highest (1.65) at the lower end of that range. Within 1.5 eV of the Fermi level it is lowest (0.30) at +1.25 eV.", "The remaining notes are on the crystal's structure and ground state.", "The magnetic order is undecided, since the lowest states are too close to rank with confidence. DFT often gives a metal weak moments that the real one lacks, so this one's may not be real."]}, "run_times": {"this_property": ["Our DFT code, r²SCAN single point with density of states, 2 runs (6 atoms, 10×10×10 k-mesh, 17×17×17 k-mesh for the density of states, spin-polarised): 55 to 64 s each on 16 vCPUs (Intel Xeon).", "Of these, the runs added for the analysis of the shells (methods run: r²SCAN) used 17 vCPU-minutes.", "Of these, the runs added for the analysis of the Fermi level (methods run: r²SCAN) used 15 vCPU-minutes.", "A calculation may also rest on runs that weren't added for it."]}}